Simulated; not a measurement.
{"formula": "Ba7In2SbN2", "space_group": "Cmmm", "property": "magnetic moments under pressure", "method": {"name": "r²SCAN+rVV10, from cells of slightly less and more volume with the shape and atoms relaxed, at 0 K", "program": "dft", "known_error": "In our tests of r²SCAN on three strongly magnetic metals, the net moment's fall with pressure was within 12% of the measured one in two of them, but three times too small in YFe₂, and in 29 crystals whose d ln m/d ln V was 1 or more, another meta-GGA found no magnetic order in half, and typically differed by a factor of two in the rest."}, "notes": ["The values leave out spin–orbit coupling."], "caution": "Some of these results are doubtful; see the notes after them.", "values": {"log_moment_slope_with_log_volume": 0.29, "hydrostatic_bulk_modulus_GPa": 33.7}, "structure": {"cell": {"a": 5.403, "b": 26.563, "c": 5.582}, "sites": [["Ba", "2a", 0, 0, 0], ["Ba", "4i", 0, 0.2013, 0], ["Ba", "4i", 0, 0.4041, 0], ["Ba", "4j", 0, 0.1098, 0.5], ["In", "4j", 0, 0.2888, 0.5], ["Sb", "2c", 0.5, 0, 0.5], ["N", "4i", 0, 0.1048, 0]], "relaxed_in": "r²SCAN+rVV10", "starting_structure": "a calculated one, made by putting other elements into a structure from the Materials Project or the Crystallography Open Database and relaxing it with the learned potential PET-OMat"}, "ground_state": {"method": "r²SCAN+rVV10", "program": "dft", "energy_above_hull_meV_per_atom": 38, "magnetic_order": "ferromagnetic", "kind_of_order_is_decided_in_this_method": false}, "notes_on_the_results": {"notes": ["With 2% less and more volume (steps of 0.02 in ln V), and the shape and atoms relaxed, in the same magnetic order, the pressure changes by +0.70 and −0.65 GPa, which is a bulk modulus of 33.7 GPa. Each 1% of volume changes a by 0.38%, b by 0.35% and c by 0.27%.", "The integral of the spin density's size, which is 0.08 μB per atom, changes by −0.81% when squeezed and by +0.36% when stretched, so d ln m/d ln V is 0.29. The net moment changes by −0.006 and +0.001 μB per formula unit.", "Its elastic constants didn't settle whether the structure is mechanically stable, and these results are for it with its symmetry kept.", "The remaining notes are on the crystal's structure and ground state.", "The magnetic order is undecided, since a rougher run with opposed spins, which are slight within the atomic spheres, ended near or below parallel spins and wasn't followed up. DFT often gives a metal weak moments that the real one lacks, so this one's may not be real."]}, "run_times": {"this_property": ["r²SCAN+rVV10 relaxation in a fixed cell, 8 runs (12 atoms, 270 k-points, spin-polarised): from 26 s (3 steps) to 2.2 min (5 steps) on 16 vCPUs, summing to 11 min."]}}